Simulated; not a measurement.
{"formula": "MgNi4CoO8", "space_group": "P-1", "property": "band gap and magnetic moments under pressure", "method": {"name": "r²SCAN+U (U = 2.4 eV on Ni and 2.3 eV on Co), from cells of slightly less and more volume with the shape and atoms relaxed, at 0 K", "program": "dft", "known_error": "In our tests of r²SCAN on nine mostly stiff crystals without moments, the gap's dE/d ln V was on average 1.0 eV from the measured one and its dE/dP 7 meV per GPa, though a soft crystal's error per GPa can be many times that, and those tests say nothing of a magnet's slopes."}, "notes": ["The remaining notes are on the crystal's structure and ground state.", "In our tests on oxides, the gap in r²SCAN with a U missed measured ones by 0.5 eV on average, and was about as often too wide as too narrow.", "r²SCAN+U can choose the wrong magnetic order, or give one to a crystal that really has none."], "caution": "The crystal's structure or ground state is in some doubt; see the notes after the results.", "values": {"gap_slope_with_pressure_meV_per_GPa": -13.5, "gap_slope_with_log_volume_eV": 2.07, "least_direct_gap_slope_with_log_volume_eV": 4.11, "log_moment_slope_with_log_volume": 0.31, "hydrostatic_bulk_modulus_GPa": 154}, "structure": {"cell": {"a": 5.733, "b": 5.815, "c": 5.828, "alpha": 89.69, "beta": 119.52, "gamma": 119.59}, "sites": [["Mg", "1a", 0, 0, 0], ["Ni", "1d", 0.5, 0, 0], ["Ni", "1f", 0.5, 0, 0.5], ["Ni", "1g", 0, 0.5, 0.5], ["Ni", "1h", 0.5, 0.5, 0.5], ["Co", "1b", 0, 0, 0.5], ["O", "2i", 0.0009, 0.7749, 0.7273], ["O", "2i", 0.0441, 0.7941, 0.2951], ["O", "2i", 0.4634, 0.2097, 0.7086], ["O", "2i", 0.5011, 0.2276, 0.2726]], "relaxed_in": "r²SCAN+U (U = 2.4 eV on Ni and 2.3 eV on Co)", "starting_structure": "a calculated one from the Materials Project"}, "ground_state": {"method": "r²SCAN+U", "program": "dft", "energy_above_hull_meV_per_atom": 30, "band_gap_eV": 1.07, "magnetic_order": "ferrimagnetic"}, "notes_on_the_results": {"notes": ["With 2% less and more volume (steps of 0.02 in ln V), and the shape and atoms relaxed, in the same magnetic order, the pressure changes by +3.20 and −2.95 GPa, which is a bulk modulus of 154 GPa. Each 1% of volume changes a by 0.24%, b by 0.31% and c by 0.34%, and the angles too.", "The r²SCAN+U gap changes by −43 meV when squeezed and by +40 meV when stretched, so dE/d ln V is 2.07 eV and dE/dP is −13.5 meV per GPa.", "The least direct gap changes by −84 meV when squeezed and by +81 meV when stretched, so its dE/d ln V is 4.11 eV and its dE/dP is −26.8 meV per GPa.", "The integral of the spin density's size, which is 0.50 μB per atom, changes by −0.61% when squeezed and by +0.62% when stretched, so d ln m/d ln V is 0.31. The net moment doesn't change.", "The remaining notes are on the crystal's structure and ground state.", "Learned potentials relaxed some other structures of this formula and put them higher, and DFT didn't calculate them, so one may still be lower."]}, "run_times": {"this_property": ["r²SCAN+U relaxation in a fixed cell, 9 runs (14 atoms, 7×7×7 k-mesh, spin-polarised): from 34 s (1 step) to 80 s (4 steps) on 16 vCPUs (AMD EPYC), summing to 9.3 min.", "r²SCAN+U single point with band energies, 3 runs (14 atoms, 7×7×7 k-mesh, bands at 122 k-points, spin-polarised): 28 to 42 s each on 16 vCPUs (AMD EPYC), summing to 1.8 min.", "Together these used 3.0 vCPU-hours."]}}